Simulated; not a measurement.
{"formula": "ThPd3", "space_group": "P6_3/mmc", "property": "relaxed structure and formation energy", "method": {"name": "r²SCAN", "program": "our DFT code", "known_error": "On alloys and other crystals with few anions or none in our tests, it missed measured formation enthalpies by 0.05 eV per atom and volumes by 1.5% on average."}, "notes": ["A learned potential took the relaxation's first steps, and DFT finished it. No distortion of lower symmetry was looked for, except any that an order of spins or orbitals brings, so the crystal may be unstable against one.", "The values with spin–orbit coupling rest on a further run, with no atom moved. All the others leave it out. In our tests on ThN and ThTe, the coupling raised the formation energy by 0.01 eV per atom in our DFT code, but by 0.06 and 0.03 in VASP.", "The hull is built from a list of measured and predicted phases of these elements, in the same method. Most of those were relaxed by a learned potential and then loosely by DFT, which in a few left the potential's cell as it was.", "In our tests the cohesive energies of 22 transition metals missed by 0.4 eV per atom on average, and a compound carries its elements' errors in proportion.", "In our tests the cohesive energies of Th to Cm missed by up to 1 eV per atom.", "The states at the Fermi level are averaged over about 0.1 eV.", "A label such as Th1 counts that element's sites, in the structure's order.", "The formation energy is relative to fcc Th and fcc Pd (ferromagnetic in r²SCAN, unlike the real metal; the moments lower it by about 10 meV per atom).", "The relaxed crystal is itself among the listed phases, one from the Materials Project.", "Thorium has no stable isotope, so this crystal is radioactive."], "values": {"formation_energy_eV_per_atom": -0.948, "energy_above_hull_meV_per_atom": 0, "cohesive_energy_eV_per_atom": 5.51, "band_gap_eV": 0.0, "states_at_fermi_level_per_eV_per_atom": 0.22, "unenhanced_sommerfeld_coefficient_mJ_per_K2_per_mol_of_atoms": 0.53, "density_g_per_cm3": 12.36, "volume_Å3_per_atom": 18.51, "magnetic_order": "none", "formation_energy_with_spin_orbit_eV_per_atom": -0.96, "band_gap_with_spin_orbit_eV": 0.0, "states_at_fermi_level_with_spin_orbit_per_eV_per_atom": 0.22, "dimensions_of_bonding": 3, "is_polar": false, "nearest_neighbours_Å": {"Pd–Pd": 2.8, "Th–Pd": 2.94}, "neighbours": {"Th1": "12 Pd (6 at 2.94 and 6 at 3.05 Å) [cuboctahedron]", "Th2": "12 Pd (6 at 2.94 and 6 at 3.00 Å) [anticuboctahedron]", "Pd1": "4 Th (2 at 2.94 and 2 at 3.00 Å) and 8 Pd (4 at 2.94 and 4 at 2.98 Å) [cuboctahedron]", "Pd2": "8 Pd (2 at 2.80, 4 at 2.98 and 2 at 3.08 Å) and 4 Th (2 at 2.94 and 2 at 3.05 Å) [anticuboctahedron]"}, "lowest_mixture_of_other_formulas": [{"formula": "ThPd4", "space_group": "Imma", "share_of_atoms": 0.625, "formation_energy_eV_per_atom": -0.809, "structure_is_from": "Alexandria"}, {"formula": "ThPd2", "space_group": "I4/mmm", "share_of_atoms": 0.375, "formation_energy_eV_per_atom": -0.914, "structure_is_by_analogy": true}], "energy_above_that_mixture_meV_per_atom": -100}, "measured": ["The measured enthalpy of formation is −0.892 ± 0.033 eV per atom, by high-temperature direct synthesis calorimetry, taken here to be of the form with space group P6_3/mmc (Wang et al., Journal of Alloys and Compounds, 2000).", "A measured enthalpy of formation is usually for about 298 K, and from the elements in their standard states. It includes zero-point motion and the heat that the compound and its elements take up from 0 K, which a calculated formation energy leaves out.", "Measured: formation enthalpy -344.4 kJ/mol (high-temperature direct synthesis calorimetry).", "Measured: formation enthalpy -344 kJ/mol, or -0.892 eV per atom (give or take 0.033, by high-temperature direct synthesis calorimetry)."], "structure": {"cell": {"a": 5.877, "c": 9.9}, "sites": [["Th", "2a", 0, 0, 0], ["Th", "2c", "1/3", "2/3", 0.25], ["Pd", "6g", 0.5, 0, 0], ["Pd", "6h", 0.8255, 0.651, 0.25]], "relaxed_in": "r²SCAN", "before_relaxation": {"source": "a calculated one from the Materials Project", "space_group": "P6_3/mmc", "cell": {"a": 5.888, "c": 9.899}, "sites": [["Th", "2a", 0, 0, 0], ["Th", "2c", "1/3", "2/3", 0.25], ["Pd", "6g", 0.5, 0, 0], ["Pd", "6h", 0.8257, 0.6514, 0.25]]}}, "notes_on_the_results": {"notes": ["Another structure of this formula, in space group P6_3/mmc too but with its atoms arranged differently, lies 9 meV per atom above the crystal.", "No lower state came from starting with parallel spins.", "Its electrons could fill whole bands, but these overlap the next by at least 1.50 eV."]}, "run_times": {"relaxation_and_ground_state": ["Our DFT code, r²SCAN single point, 5 runs (16 atoms): from 15 s (144 k-points, light settings) to 1.7 min (144 k-points, spin-polarised, light settings) on 4 vCPUs, summing to 3.9 min.", "Our DFT code, r²SCAN relaxation (16 atoms, 196 k-points, 6 steps): 25 s on 16 vCPUs (AMD EPYC).", "Our DFT code, r²SCAN single point with band energies (16 atoms, 196 k-points, bands at 88 k-points): 29 s on 16 vCPUs (Intel Xeon).", "Our DFT code, r²SCAN single point with density of states (16 atoms, 75 k-points, 600-point k-mesh for the density of states): 17 s on 16 vCPUs (AMD EPYC).", "Our DFT code, r²SCAN+SOC single point with density of states (16 atoms, 75 k-points, 600-point k-mesh for the density of states): 3.8 min on 16 vCPUs (Intel Xeon).", "Together these used 96 vCPU-minutes."]}}